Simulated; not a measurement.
{"formula": "CaScF5", "space_group": "Immm", "property": "band gap under pressure", "method": {"name": "r²SCAN, from cells of slightly less and more volume with the shape and atoms relaxed, at 0 K", "program": "dft", "known_error": "In our tests of r²SCAN on nine mostly stiff crystals without moments, the gap's dE/d ln V was on average 1.0 eV from the measured one and its dE/dP 7 meV per GPa, though a soft crystal's error per GPa can be many times that."}, "notes": ["The remaining notes are on the crystal's structure and ground state.", "The gap of a halide in r²SCAN is typically 25 to 35% too narrow, by our tests."], "structure": {"cell": {"a": 3.984, "b": 6.712, "c": 8.342}, "sites": [["Ca", "2a", 0, 0, 0], ["Sc", "2c", 0.5, 0.5, 0], ["F", "2d", 0.5, 0, 0.5], ["F", "4h", 0, 0.3028, 0.5], ["F", "4i", 0, 0, 0.2619]], "relaxed_in": "r²SCAN", "starting_structure": "a calculated one from the Alexandria database"}, "values": {"gap_slope_with_pressure_meV_per_GPa": 52.6, "gap_slope_with_log_volume_eV": -3.8, "least_direct_gap_slope_with_log_volume_eV": -3.8, "hydrostatic_bulk_modulus_GPa": 72.2}, "ground_state": {"method": "r²SCAN", "program": "dft", "energy_above_hull_meV_per_atom": 56, "band_gap_eV": 7.23, "magnetic_order": "none"}, "notes_on_the_results": {"notes": ["With 2% less and more volume (steps of 0.02 in ln V), and the shape and atoms relaxed, the pressure changes by +1.51 and −1.37 GPa, which is a bulk modulus of 72.2 GPa. Each 1% of volume changes a by 0.22%, b by 0.53% and c by 0.25%.", "The r²SCAN gap changes by +77 meV when squeezed and by −75 meV when stretched, so dE/d ln V is −3.80 eV and dE/dP is 52.6 meV per GPa.", "The gap stays direct, so the least direct gap has nearly the same slope."]}, "run_times": {"this_property": ["r²SCAN relaxation in a fixed cell, 6 runs (7 atoms, 360 k-points): from 5 s to 10 s (both of those: 3 steps) on 16 vCPUs (Intel Xeon), summing to 44 s.", "r²SCAN single point with band energies, 3 runs (7 atoms, 96 k-points, bands at 55 k-points): 11 s each on 4 vCPUs (Intel Xeon), summing to 33 s.", "Together these used 14 vCPU-minutes."]}}